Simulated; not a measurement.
{"title": "HF splitting its H–F bond, from starts over InF and O, on bare amorphous InGaZnO₄ (after 1 HF)", "sort": "a cation's further halogenation", "process": "chemical etching, by neutral molecules or atoms in a vacuum, with no ions, light or solvent", "equation": "*InF + HF(g) → *InF–F + H (on 1 O)", "notation": "A star marks an atom that is bound to the rest of the solid, a dot a dangling bond, and (g) one molecule or atom in the gas. A cation is written with every halogen that touches it, shared ones included, and without its other anions, so that isn't its valence.", "surface": "bare amorphous InGaZnO₄. The surface had already been through *In + *O + HF(g) → *In–F + *O–H. Each earlier step gave the lowest such product that a search found, whatever its barrier.", "molecules": ["HF, hydrogen fluoride"], "series": [{"series": "A molecule parts over two of the surface's atoms (the etchant: HF; the proton's relay: none; the earlier steps: 1 × HF on one cation; the atoms to which its halves are drawn: a cation and O)", "what_changes": "the surface and its site", "here": "bare amorphous InGaZnO₄; In and O"}, {"series": "A molecule parts over two of the surface's atoms (the etchant: HF; the proton's relay: none; the surface: bare amorphous InGaZnO₄; the atoms to which its halves are drawn: In and O; the earlier steps' gas: HF)", "what_changes": "the number of earlier steps on that atom", "here": "1"}, {"series": "A molecule parts over two of the surface's atoms (the etchant: HX; the proton's relay: none; the surface: bare amorphous InGaZnO₄; the earlier steps: 1 × HX on one In; the atoms to which its halves are drawn: In and O)", "what_changes": "the halogen X", "here": "F"}], "method": {"slab": "The slab was cut from a glass that the learned potential PET-MAD-S 1.6 quenched from the melt, and that r²SCAN+rVV10 relaxed to zero stress. Its lower part is held, and carries three split water molecules. That potential placed the water, and annealed the slab, and r²SCAN+rVV10 then chose among several forms. For this record DFT relaxed all but the 49 held atoms of the slab's 95 (Ga₁₂In₁₂Zn₁₂H₇O₅₁F), in a periodic cell of 10.83 by 10.76 Å at 88° (1.16 nm²) that is 27.5 Å high. The cell's sides and the held atoms' places were set beforehand, with our DFT code, another plane-wave PAW code.", "dft": "Plane-wave PAW DFT in VASP 6.6.1, with a cutoff of 500 eV, the Γ point alone, Gaussian smearing of 0.01 eV and a dipole correction. Each gas is one molecule in a box, at the same cutoff. The PAW datasets are VASP's F_GW_new, Ga_d, H_GW, In_d, O_GW_new and Zn_GW, whose projectors are applied in real space on slabs. Structures were converged on r²SCAN+rVV10's own forces, to 0.03 eV/Å unless a doubt says otherwise, by our optimiser, in which a learned potential only chooses the next point. Each energy is then a single point from a fresh start, with its total moment held at a whole number. Where a closed shell on a slab had orbitals that polarise easily, or a narrow gap, a start with opposed moments was tried too, and a triplet if that won, if the gap was narrow or, in r²SCAN+rVV10, if one atom had filled and empty levels close together. A molecule with a small gap was tried at other total moments. Other methods began from r²SCAN+rVV10's moments, and on a slab kept an open shell's total. The lowest state is given, and that search can miss a lower one. The values in HSE06-D3(BJ), rev-vdW-DF2 and RPBE are such single points on r²SCAN+rVV10's structures, and not those methods' own minima or saddles. RPBE has no dispersion term, so can put a state that dispersion binds, as it does a large adsorbed molecule, far too high. Short launches in RPBE start each run, seed its spins, and print the charges of r²SCAN+rVV10's orbitals, which they then hold still. Their energies and forces, of which VASP can warn, aren't used. HSE06's exact exchange is on VASP's coarser grid (PRECFOCK = Fast), which by an estimate puts about 1% of such cases off by 0.02 to 0.05 eV, or over 10% of a small value.", "search": "Paths were searched with the potential PET-MAD (PET-MAD-S 1.6, learned from r²SCAN without spin), with D3(BJ) added. From 4 choices of reacting atoms it relaxed 95 poses with the bonds half made, tried to climb from 16 of them to saddles, and drove the bonds from 10 other starts, and found 6 paths, repeats included. The choices were of these sorts: over two bonded atoms; over two atoms that aren't bonded. One of the lowest paths was then tried in DFT. A lower path, or another reaction altogether, may exist. Any barrier between the gas and the path's start wasn't searched for in DFT. Beside those counts, a second search from 35 new starts, with another learned potential, offered DFT two further paths.", "zero_point_terms": "They are harmonic, from the vibrations of 10 atoms at and around the reacting bonds, with all the others held. DFT's are from central differences of 0.03 Å, which soften the turning of an X–H, so that a free H₂'s or HF's reads up to about 200i cm⁻¹. "}, "known_errors": ["This sort of step hasn't been checked against measurements. Where 17 saddles from the same search were set against experiments, mostly for small molecules on silicon and metals, r²SCAN+rVV10's energy from the gas was off by 0.38 eV on average (70% of their mean size), and too low in 16. These checks, and any counts of repeated searches, are from calculations in our DFT code, another code. The quickest 26 of 28 steps that were searched afresh in both codes had the same sort of outcome, though in one a search found only a part of the path. Their r²SCAN+rVV10 barriers and other energies differed by a mean 0.018 eV (under 2%), and by at most 0.05 eV but for two reaction energies (0.13 and 0.28 eV), whose searches probably found different products. The other 2 weren't compared.", "In a random 44 steps with a whole barrier, a harder search from another seed moved that by a mean 0.04 eV (3%), and lowered no highest saddle by over 0.05 eV, but in two it found only a barrier 0.3 or 0.5 eV (5 or 48%) higher. Of eight with a partial or stray path, it lowered one by 1.05 eV (75% of those barriers' mean). Of 11 with no barrier, it gave a saddle in one. ", "Energies are electronic ones, extrapolated to no smearing, with no zero-point, thermal or entropy terms and no spin–orbit coupling. They hold for this slab and coverage, and the slab's size wasn't varied for this case.", "A surface that earlier steps prepared may not be in its lowest form. "], "doubts": ["This is one patch of 1.2 nm² of one glass, whose sites differ from each other and from other patches'."], "reacting_bonds": {"mechanism_searched": "The molecule's F goes to In. Its H is drawn towards O, but may end elsewhere.", "site_and_mechanism": "over two bonded atoms", "bonds_to_form": ["In63–F96"], "bonds_to_break": ["F96–H97"], "pairs_that_the_search_drew_together": ["O76–H97"], "bonds_free_to_break_or_stay": ["In63–O76"]}, "outcome": "No barrier was found along this path. DFT followed it downhill to the reacted state. It starts 0.23 eV below the reactants apart, with the gas's nearest atom 2.5 Å from one of the surface's. The gas can also stay whole, as the adsorbed complex, and the barrier from that is unknown.", "values": [{"quantity": "barrier from the path's start to its end", "definition": "No saddle was found, in r²SCAN+rVV10. The other methods didn't test that.", "eV": {"r²SCAN+rVV10": 0.0}}, {"quantity": "adsorption energy", "definition": "The energy of the adsorbed complex less that of the reactants apart. It's negative where the gas binds, before it reacts. Only places near the reacting sites were searched.", "eV": {"r²SCAN+rVV10": -1.37, "HSE06-D3(BJ)": -1.3, "rev-vdW-DF2": -1.23, "RPBE": -0.99}, "agreement": "The slab's 3 methods with dispersion agree on the sign, and span 0.14 eV, or 10% of r²SCAN+rVV10's value. RPBE, without dispersion, has the same sign as r²SCAN+rVV10.", "zero_point_term_to_add_eV": {"r²SCAN+rVV10": 0.03}}, {"quantity": "reaction energy", "definition": "The energy of the path's end less that of the reactants apart. It's negative where the step releases energy. The product is the minimum in which this path ends, and may not be the lowest.", "eV": {"r²SCAN+rVV10": -1.53, "HSE06-D3(BJ)": -1.37, "rev-vdW-DF2": -1.35, "RPBE": -1.21}, "agreement": "The slab's 3 methods with dispersion agree on the sign, and span 0.18 eV, or 12% of r²SCAN+rVV10's value. RPBE, without dispersion, has the same sign as r²SCAN+rVV10.", "zero_point_term_to_add_eV": {"r²SCAN+rVV10": 0.08}}], "notes": ["A separate search over sites and conformers found no product of this equation alone that lies more than 0.05 eV below this path's."], "states": {"about": "All of these are r²SCAN+rVV10's, unless a key names another method. An atom's number is its place in the cell, and a bonded neighbour is any atom within about 1.3 times the sum of the covalent radii, which at a saddle can be a mere contact. Energies count from the surface before the step, with any arriving gas far away. Stiff vibrations are the harmonic ones above 1300 cm⁻¹, of the atoms around the reacting bonds alone. A slab's gap and edges are those of the whole thin slab at its k-points, surface states and underside included, so they aren't the material's own. Where a molecule has no bound empty level, its LUMO is a state of its box. The dipole is the whole cell's, and is positive where its positive end is on top. Bader's charges are from VASP's smooth valence density, in basins that critic2 found, and in tests lay up to 0.23 e from those of our DFT code (about 6% of Si's, and 10% of H's). ", "in_order": [{"state": "the surface before the step", "is": "a minimum", "lengths_Å": {"In63–O76": 1.98}, "stiff_vibrations_per_cm": [3701], "bonded_neighbours_Å": {"In63": "O76 1.98, O68 2.07, O82 2.15, O72 2.56, F94 2.09", "O76": "Ga65 1.79, In63 1.98"}, "bader_charges_e": {"In63": 1.92, "O76": -1.18}, "gap_eV": {"r²SCAN+rVV10": 1.75, "HSE06-D3(BJ)": 2.91}, "band_edges_from_the_vacuum_eV": {"r²SCAN+rVV10": {"highest_filled": -6.8, "lowest_empty": -5.05}, "HSE06-D3(BJ)": {"highest_filled": -7.64, "lowest_empty": -4.73}}, "dipole_e_Å": -0.98, "angles_deg": {"In63–O76–Ga65": 109}}, {"state": "the arriving gas", "is": "a molecule of HF", "lengths_Å": {"F96–H97": 0.92}, "stiff_vibrations_per_cm": [4055], "bonded_neighbours_Å": {"F96": "H97 0.92", "H97": "F96 0.92"}, "bader_charges_e": {"F96": -0.77, "H97": 0.77}, "homo_lumo_gap_eV": {"r²SCAN+rVV10": 9.72, "HSE06-D3(BJ)": 10.73}}, {"state": "the adsorbed complex", "is": "a minimum off the path, the lowest that was found with the gas whole, which may lie at another site", "energy_eV": -1.37, "lengths_Å": {"F96–H97": 1.12, "F96–Zn62": 2.01, "H97–F94": 1.17}, "stiff_vibrations_per_cm": [1530, 3772], "bonded_neighbours_Å": {"Zn62": "O74 1.93, O71 1.95, O80 2.02, F96 2.01", "F94": "H97 1.17, In63 2.17", "F96": "H97 1.12, Zn62 2.01", "H97": "F96 1.12, F94 1.17"}, "bader_charges_e": {"Zn62": 1.33, "F94": -0.78, "F96": -0.78, "H97": 0.75, "sum over the atoms from the gas": -0.03}, "gap_eV": {"r²SCAN+rVV10": 1.92, "HSE06-D3(BJ)": 3.07}, "dipole_e_Å": -1.04, "other_bonds_since_the_reactants": "Zn62–F96 and F94–H97 formed, and Zn75–F94 parted"}, {"state": "the path's start", "is": "no minimum, but the point from which DFT's free relaxation began, as the potential's search placed it", "energy_eV": -0.23, "lengths_Å": {"In63–F96": 4.12, "F96–H97": 0.93, "O76–H97": 2.47, "In63–O76": 1.99}}, {"state": "the path's end", "is": "a minimum", "energy_eV": -1.53, "lengths_Å": {"In63–F96": 1.96, "F96–H97": 2.37, "O76–H97": 0.97, "In63–O76": 2.3}, "stiff_vibrations_per_cm": [3744, 3789], "bonded_neighbours_Å": {"In63": "F96 1.96, F94 2.21, O68 2.03, O82 2.13, O76 2.30", "O76": "H97 0.97, Ga65 1.85, In63 2.30", "F96": "In63 1.96", "H97": "O76 0.97"}, "bader_charges_e": {"In63": 2.01, "O76": -1.3, "F96": -0.73, "H97": 0.67, "sum over the atoms from the gas": -0.05}, "gap_eV": {"r²SCAN+rVV10": 1.87, "HSE06-D3(BJ)": 3.03}, "dipole_e_Å": -1.01, "other_bonds_since_the_reactants": "Zn62–F94 formed, and In63–O72 and Zn75–F94 parted"}]}, "structures": {"about": "Positions in Å of the reacting groups and the atoms that hold them, with the vacuum along +z. The minima and saddles are r²SCAN+rVV10's. The slab is periodic in its plane, so two bonded atoms may be printed a cell apart.", "the path's start": "In63 2.05 2.60 16.27; Ga65 4.72 3.31 14.92; O68 1.57 1.48 14.60; O72 1.29 4.51 14.74; O76 3.87 3.39 16.51; O82 0.47 3.67 17.23; F94 1.68 0.72 17.09; F96 3.75 3.90 19.79; H97 4.09 3.79 18.93", "the path's end": "In63 1.60 2.05 16.75; Ga65 4.64 3.19 14.83; O68 1.55 1.43 14.82; O72 1.05 4.46 14.53; O76 3.57 3.17 16.34; O82 0.59 3.85 17.30; F94 0.13 0.44 17.05; F96 2.54 1.68 18.44; H97 4.03 3.02 17.18"}, "run_times": ["search for the lowest product with the learned potential PET-MAD and D3(BJ), 2 runs (95 to 97 atoms): 286 to 369 s each on 16 vCPUs (AMD EPYC).", "r²SCAN+rVV10 relaxation in VASP, with the learned potential PET-MAD choosing the steps, 8 runs (93 to 97 atoms): 712 to 3,726 s each on 32 vCPUs (AMD EPYC, Intel Xeon).", "r²SCAN+rVV10 single point in VASP, after a rough start in RPBE, 10 runs (93 to 97 atoms): 509 to 884 s each on 32 vCPUs (AMD EPYC, Intel Xeon).", "r²SCAN+rVV10 relaxation of a molecule in VASP, with the learned potential PET-MAD choosing the steps (2 atoms): 112 s on 8 vCPUs (AMD EPYC).", "r²SCAN+rVV10 single point of a molecule in VASP, after a rough start in RPBE (2 atoms): 94 s on 8 vCPUs (AMD EPYC).", "relaxations with the learned potential PET-MAD and D3(BJ) (95 atoms): 235 s on 8 vCPUs (AMD EPYC).", "search for the step's paths with the learned potential PET-MAD and D3(BJ) (97 atoms): 1,033 s on 16 vCPUs (Intel Xeon).", "starts for a second search with the learned potential PET-MAD and D3(BJ) (97 atoms): 325 s on 8 vCPUs (AMD EPYC).", "searches for saddles and their ends with a learned potential, and not DFT (97 atoms): 91 s on one shared H100.", "single points on a second search's paths with the learned potential PET-MAD and D3(BJ) (97 atoms): 155 s on 4 vCPUs (Intel Xeon).", "r²SCAN+rVV10 search for saddles and their ends in VASP, with the learned potential PET-MAD choosing the steps (97 atoms): 5,504 s on 32 vCPUs (AMD EPYC).", "rev-vdW-DF2 single point of a molecule in VASP, after a rough start in RPBE (2 atoms): 34 s on 8 vCPUs (AMD EPYC).", "RPBE single point of a molecule in VASP, after a rough start in RPBE (2 atoms): 20 s on 8 vCPUs (AMD EPYC).", "HSE06-D3(BJ) single point of a molecule in VASP, after a rough start in RPBE (2 atoms): 30 s on 8 vCPUs (AMD EPYC).", "rev-vdW-DF2 single point in VASP, after a rough start in RPBE, 3 runs (95 to 97 atoms): 509 to 928 s each on 16 vCPUs (AMD EPYC).", "RPBE single point in VASP, after a rough start in RPBE, 3 runs (95 to 97 atoms): 273 to 518 s each on 16 vCPUs (AMD EPYC).", "HSE06-D3(BJ) single point in VASP, after a rough start in RPBE, 3 runs (95 to 97 atoms): 842 to 1,042 s each on 32 vCPUs (AMD EPYC, Intel Xeon).", "r²SCAN+rVV10 force constants by finite differences in VASP, 3 runs (95 to 97 atoms): 6,795 to 9,341 s each on 32 vCPUs (AMD EPYC).", "r²SCAN+rVV10 force constants by finite differences in VASP (2 atoms): 263 s on 8 vCPUs (AMD EPYC)."]}